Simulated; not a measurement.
{"formula": "ScRu4B4", "space_group": "I4_1/acd", "property": "electric field gradients and quadrupole couplings", "method": {"name": "r²SCAN", "program": "dft", "known_error": "In our tests on 74 crystals, 83 quadrupole couplings of various elements lay typically 10% from the measured ones, and within 25% four times in five, though small ones can be far off."}, "notes": ["The gradients are for atoms at rest. Vzz is the tensor's principal value of largest size. A coupling is the size of eQVzz/h, for the isotope's tabulated quadrupole moment Q (Stone, IAEA, INDC(NDS)-0833, 2021)."], "caution": "Some of these results are doubtful; see the notes after them.", "values": {"sites": {"Sc": {"Vzz_1e21_V_per_m2": -2.54, "asymmetry": 0.17, "isotope": "45Sc", "quadrupole_coupling_size_MHz": 13.5, "highest_NQR_line_MHz": 2.89}, "Ru": {"Vzz_1e21_V_per_m2": -6.18, "asymmetry": 0.7, "isotope": "101Ru", "quadrupole_coupling_size_MHz": 68.8, "highest_NQR_line_MHz": 19.1}, "B": {"Vzz_1e21_V_per_m2": 0.46, "asymmetry": 0.92, "Vzz_axis": "at 64° to its shortest bond (to B)", "isotope": "11B", "quadrupole_coupling_size_MHz": 0.454, "highest_NQR_line_MHz": 0.257}}}, "structure": {"origin_choice": 2, "cell": {"a": 7.345, "c": 14.906}, "sites": [["Sc", "8b", 0, 0.25, 0.125], ["Ru", "32g", 0.1145, 0.0961, 0.4365], ["B", "32g", 0.1362, 0.0812, 0.2939]], "relaxed_in": "r²SCAN", "starting_structure": "a calculated one from the Materials Project"}, "ground_state": {"method": "r²SCAN", "program": "dft", "energy_above_hull_meV_per_atom": 61, "magnetic_order": "none"}, "notes_on_the_results": {"notes": ["By Löwdin's projections, B's p orbital along the axis of Vzz holds 0.84 electrons, and the two across it 0.87 each on average. These counts move charge from anions to cations, so they compare only between sites with like neighbours, and to about 0.03 electron. In our tests an imbalance of under 0.2 electron followed the gradient poorly.", "At Sc and Ru, a coarser mesh of k-points may change the gradient by up to a quarter, or by 0.04 × 10²¹ V/m² where it is small.", "Where the asymmetry is near 1, Vzz's sign and axis say little."]}, "run_times": {"this_property": ["r²SCAN single point with electric field gradients, 2 runs (36 atoms): 12 s (147 k-points) and 17 s (245 k-points) on 16 vCPUs (AMD EPYC).", "r²SCAN single point (36 atoms, 245 k-points): 25 s on 16 vCPUs (AMD EPYC).", "Together these used 14 vCPU-minutes."]}}